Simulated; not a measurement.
{"formula": "Na2Se2", "space_group": "P6_3/mmc", "property": "orbital make-up of the electronic states", "method": {"name": "r²SCAN+rVV10, with Löwdin's projections of the states", "program": "our DFT code", "known_error": "In our tests on 61 crystals, our DFT code and VASP agreed within 0.05 eV on a centre and 1 point on a share nine times in ten, but another choice of orbitals often changes a share by 10 to 60% of itself, and typically moves a centre by 0.1 eV, or by 0.3 for an early metal's d and 0.7 for a metal's p."}, "notes": ["Our DFT code projects the states on free atoms' orbitals, made orthogonal by Löwdin's method, and our own script averages over energy, so counts and shares are approximate.", "A shell's centre is the mean energy of the middle 80% of its filled states, over all its element's atoms, and its marks are the means around their 10% and 90% points. Its count includes its share of the bonds, so a formally empty shell has one too.", "Energies are from the valence-band top, and states are counted down to −17 eV. A shell may have gaps between its marks, so its centre is a mean and needn't be a level. Weight in a distant band can pull a mark far out, and the centre too.", "The shares of the highest filled and the lowest empty state are means over any states that are degenerate with them. Those within 0.3 eV can differ, since a flatter band nearby can outweigh that state.", "The rest of the states lies in shells that aren't named, such as most elements' outer s, or in no orbital, as between the atoms. Most metals' empty p shells aren't projected on, so their neighbours' counts and shares take in part of that weight.", "These states are calculated without spin–orbit coupling, which would split Se 4p."], "caution": "The crystal's structure or ground state is in some doubt; see the notes after the results.", "values": {"filled_shells": {"Se 4p": {"electrons_per_atom": 4.8, "centre_eV": -2.27, "lower_mark_eV": -4.1, "upper_mark_eV": -0.5}}, "shares_within_0.3_eV_of_the_valence_band_top_percent": {"Se 4p": 99, "the rest": 1}, "shares_within_0.3_eV_of_the_conduction_band_bottom_percent": {"Se 4p": 72, "the rest": 28}, "shares_of_the_highest_filled_state_percent": {"Se 4p": 99, "the rest": 1}, "shares_of_the_lowest_empty_state_percent": {"Se 4p": 66, "the rest": 34}}, "structure": {"cell": {"a": 4.626, "c": 10.668}, "sites": [["Na", "2a", 0, 0, 0], ["Na", "2c", "1/3", "2/3", 0.25], ["Se", "4f", "1/3", "2/3", 0.6354]], "relaxed_in": "r²SCAN+rVV10", "starting_structure": "a calculated one from the Materials Project"}, "ground_state": {"method": "r²SCAN+rVV10", "program": "our DFT code", "energy_above_hull_meV_per_atom": 0, "magnetic_order": "none"}, "notes_on_the_results": {"notes": ["The remaining notes are on the crystal's structure and ground state.", "Only estimates put some other structures of this formula higher, so one may still be lower. They rest partly on a stored DFT result in our DFT code's r²SCAN, shifted by a fit to the scale of our DFT code's r²SCAN+rVV10, and partly on a structure that a learned potential relaxed, and DFT didn't.", "At its size, the gap in r²SCAN+rVV10 is typically 20 to 40% too narrow, by our tests, and can be under half the real one."]}, "run_times": {"this_property": ["Our DFT code, r²SCAN+rVV10 single point with density of states (8 atoms, 147 k-points, 1,176-point k-mesh for the density of states): 10 s on 16 vCPUs (AMD EPYC)."]}}